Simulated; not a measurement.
{"series": "EtCpH* (EtCpH is 1-ethylcyclopentadiene, C7H10), on the clean faces of conductors", "what_changes": "the face", "about": "These values are gathered from the members' own records, and the series may have further members that aren't given here. A pair of members is compared in the methods that have both. The methods disagree on it if two put it in opposite orders, each by more than any stated margin, and it's otherwise too close to tell if one is within that margin. Signs are counted likewise. A percentage is null where the mean size is within the margin. Agreement between methods doesn't show that they're right.", "quantities": [{"quantity": "the energy of EtCpH(g) → EtCpH*, in eV", "methods_and_checks": ["Plane-wave PAW DFT. rev-vdW-DF2 made the structures and vibrations, from starts that learned potentials proposed, and r²SCAN+rVV10, optB88-vdW and RPBE are single points on those structures. optB88-vdW is close kin to rev-vdW-DF2, so their agreement shows little, and RPBE has no dispersion, so it binds large fragments too weakly. A star marks what is adsorbed. Each fragment is alone in its cell on a clean face, where a film that grows is crowded and rough. Energies are electronic, with no zero-point energy unless they say so. Against 9 binding energies of H, O and small molecules on Ru, Rh and Ir, derived from measurements, the mean absolute error was 0.33 eV (29% of the mean size) in rev-vdW-DF2, 0.49 (43%) in r²SCAN+rVV10, 0.33 (29%) in optB88-vdW and 0.29 (25%) in RPBE. In rev-vdW-DF2, all of them were too strong. RPBE's error is mostly that of NH₃ and two alkanes, which it binds too weakly or not at all. In rev-vdW-DF2, 7 differences between them of over 0.2 eV (0.61 on average) were 25% off, and 100% had the right sign. So rev-vdW-DF2 missed our pass mark (0.2 eV and 25%, with differences under 50% off and 85% right in sign). Trends between faces are barely tested. No measured case had a halogen, a precursor or a large ligand, or was on Mo or a compound."], "members": [{"member": "Co(0001)", "rev-vdW-DF2": -1.76, "r²SCAN+rVV10": -1.93, "optB88-vdW": -1.65, "RPBE": 0.15}, {"member": "CoAl(110)", "rev-vdW-DF2": -2.0, "r²SCAN+rVV10": -2.39, "optB88-vdW": -1.83, "RPBE": -0.3}, {"member": "CoSi₂(110)", "rev-vdW-DF2": -1.6, "r²SCAN+rVV10": -1.93, "optB88-vdW": -1.61, "RPBE": 0.16}, {"member": "CoSi₂(111)", "rev-vdW-DF2": -1.18, "r²SCAN+rVV10": -1.48, "optB88-vdW": -1.08, "RPBE": 0.34}, {"member": "CsCl-type RuSi(110)", "rev-vdW-DF2": -1.45, "r²SCAN+rVV10": -1.57, "optB88-vdW": -1.34, "RPBE": 0.24}, {"member": "Ir(100)", "rev-vdW-DF2": -3.14, "r²SCAN+rVV10": -3.57, "optB88-vdW": -3.03, "RPBE": -1.29}, {"member": "Ir(111)", "rev-vdW-DF2": -2.56, "r²SCAN+rVV10": -3.0, "optB88-vdW": -2.46, "RPBE": -0.65}, {"member": "Ir(211)", "rev-vdW-DF2": -3.48, "r²SCAN+rVV10": -3.96, "optB88-vdW": -3.39, "RPBE": -1.89}, {"member": "IrAl(110)", "rev-vdW-DF2": -2.09, "r²SCAN+rVV10": -2.45, "optB88-vdW": -1.9, "RPBE": -0.59}, {"member": "IrSi(011)", "rev-vdW-DF2": -1.99, "r²SCAN+rVV10": -2.37, "optB88-vdW": -1.88, "RPBE": -0.51}, {"member": "Mo(110)", "rev-vdW-DF2": -2.6, "r²SCAN+rVV10": -2.89, "optB88-vdW": -2.47, "RPBE": -0.81}, {"member": "Ni(111)", "rev-vdW-DF2": -1.79, "r²SCAN+rVV10": -1.96, "optB88-vdW": -1.73, "RPBE": 0.06}, {"member": "NiAl(100)", "rev-vdW-DF2": -2.72, "r²SCAN+rVV10": -2.81, "optB88-vdW": -2.82, "RPBE": -1.3}, {"member": "NiAl(110)", "rev-vdW-DF2": -0.78, "r²SCAN+rVV10": -0.92, "optB88-vdW": -0.78, "RPBE": 0.47}, {"member": "NiSi(010)", "rev-vdW-DF2": -2.44, "r²SCAN+rVV10": -2.84, "optB88-vdW": -2.38, "RPBE": -0.87}, {"member": "NiSi(111)", "rev-vdW-DF2": -2.06, "r²SCAN+rVV10": -2.35, "optB88-vdW": -2.02, "RPBE": -0.58}, {"member": "NiSi₂(111)", "rev-vdW-DF2": -1.46, "r²SCAN+rVV10": -1.63, "optB88-vdW": -1.51, "RPBE": -0.21}, {"member": "Ni₂Al₃(10-11)", "rev-vdW-DF2": -1.99, "r²SCAN+rVV10": -2.1, "optB88-vdW": -2.05, "RPBE": -0.74}, {"member": "Rh(100)", "rev-vdW-DF2": -2.67, "r²SCAN+rVV10": -3.09, "optB88-vdW": -2.6, "RPBE": -0.78}, {"member": "Rh(111)", "rev-vdW-DF2": -2.43, "r²SCAN+rVV10": -2.85, "optB88-vdW": -2.36, "RPBE": -0.5}, {"member": "Rh(211)", "rev-vdW-DF2": -2.96, "r²SCAN+rVV10": -3.35, "optB88-vdW": -2.93, "RPBE": -1.29}, {"member": "Ru(0001)", "rev-vdW-DF2": -2.46, "r²SCAN+rVV10": -2.86, "optB88-vdW": -2.32, "RPBE": -0.53}, {"member": "Ru(10-11)", "rev-vdW-DF2": -2.88, "r²SCAN+rVV10": -3.35, "optB88-vdW": -2.65, "RPBE": -0.78}, {"member": "Ru(10-15)", "rev-vdW-DF2": -3.04, "r²SCAN+rVV10": -3.46, "optB88-vdW": -2.96, "RPBE": -1.35}, {"member": "RuAl(100)", "rev-vdW-DF2": -1.49, "r²SCAN+rVV10": -1.37, "optB88-vdW": -1.57, "RPBE": -0.3}, {"member": "RuAl(110)", "rev-vdW-DF2": -2.18, "r²SCAN+rVV10": -2.37, "optB88-vdW": -2.05, "RPBE": -0.51}, {"member": "δ-Ni₂Si(100)", "rev-vdW-DF2": -2.24, "r²SCAN+rVV10": -2.5, "optB88-vdW": -2.19, "RPBE": -0.75}], "agreement": {"margin": 0.05, "all methods but RPBE": {"on_each_member's_sign": {"agree": 27, "disagree": 0}, "on_each_pair's_order": {"agree": 311, "disagree": 12, "too_close_to_tell": 28}}, "all methods": {"on_each_member's_sign": {"agree": 21, "disagree": 6}, "on_each_pair's_order": {"agree": 276, "disagree": 36, "too_close_to_tell": 39}}, "r²SCAN+rVV10 against rev-vdW-DF2": {"on_each_member's_sign": {"agree": 27, "disagree": 0}, "on_each_pair's_order": {"agree": 319, "disagree": 4, "too_close_to_tell": 28}, "mean_difference": -0.293, "mean_absolute_difference_as_percent_of_the_mean_size": 13.7, "mean_absolute_difference_in_changes_between_members_as_percent_of_their_mean_size": 22.1}, "optB88-vdW against rev-vdW-DF2": {"on_each_member's_sign": {"agree": 27, "disagree": 0}, "on_each_pair's_order": {"agree": 328, "disagree": 2, "too_close_to_tell": 21}, "mean_difference": 0.0696, "mean_absolute_difference_as_percent_of_the_mean_size": 4.2, "mean_absolute_difference_in_changes_between_members_as_percent_of_their_mean_size": 12.2}, "RPBE against rev-vdW-DF2": {"on_each_member's_sign": {"agree": 21, "disagree": 6}, "on_each_pair's_order": {"agree": 292, "disagree": 26, "too_close_to_tell": 33}, "mean_difference": 1.64, "mean_absolute_difference_as_percent_of_the_mean_size": 74.6, "mean_absolute_difference_in_changes_between_members_as_percent_of_their_mean_size": 37.9}}}]}